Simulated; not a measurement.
{"formula": "Sb2Te3", "space_group": "R-3m", "property": "point defect", "of": {"defect": "Sb on Te's site", "site": ["Te", "6c", 0, 0, 0.2148]}, "method": {"name": "r²SCAN+rVV10 supercell at one k-point, searched from several starting structures in PBEsol, corrected for its size, and set against HSE06's band edges, with the energies of the states that are stable or nearly so from a larger supercell of 95 atoms", "program": "VASP 6.6.1, with our DFT code for the band edges and the permittivity, and pydefect 0.10.1 for the correction", "known_error": "This sort of defect wasn't checked systematically, but donors' levels deeper than 0.1 eV were 0.4 eV from measured ones on average, and anion vacancies' 0.6 eV; formation energies were 0.5 eV off for Schottky and Frenkel pairs, nearly all in halides, and a like calculation of neutral oxygen vacancies was 0.8 eV off; those tests had no larger supercell."}, "notes": ["Only the nearest neighbours are listed, so longer bonds may be left out. An element's sites are numbered in the order in which the structure lists them.", "The remaining notes are on the crystal's structure and ground state.", "The ground state's two gaps alone don't show whether spin–orbit coupling has inverted the bands.", "Without spin–orbit coupling, a narrow gap in r²SCAN+rVV10 of a compound of Sb, Te, Hg or Tl can be too wide as well as too narrow.", "With spin–orbit coupling a gap in r²SCAN+rVV10 is usually too narrow, unless the bands are inverted, so it needn't be nearer the real one than the gap without."], "caution": "The crystal's structure or ground state is in some doubt; see the notes after the results.", "structure": {"cell": {"a": 4.284, "c": 30.999}, "sites": [["Sb", "6c", 0, 0, 0.3971], ["Te", "3a", 0, 0, 0], ["Te", "6c", 0, 0, 0.2148]], "relaxed_in": "r²SCAN+rVV10", "starting_structure": "a measured one from the Crystallography Open Database"}, "values": {"host_band_gap_eV": 0.43, "stable_charges": [0, -1], "transition_levels": [{"charges": "0/-1", "above_valence_band_eV": 0.0, "below_conduction_band_eV": 0.43, "kind": "shallow acceptor"}], "formation_energy_with_fermi_level_at_valence_band_top_eV": {"0": 0.22, "-1": 0.22}, "formation_energy_with_fermi_level_in_mid_gap_eV": 0.01, "growth_for_these_energies": {"favours_the_defect": "most", "chemical_potentials_from_elements_at_0_K_eV": {"Sb": 0.0, "Te": -0.22}, "in_equilibrium_with": ["elemental Sb"]}, "opposite_growth": {"chemical_potentials_from_elements_at_0_K_eV": {"Sb": -0.33, "Te": 0.0}, "in_equilibrium_with": ["elemental Te"], "adds_to_formation_energy_eV": 0.56}}, "ground_state": {"method": "r²SCAN+rVV10", "program": "our DFT code", "energy_above_hull_meV_per_atom": 0, "magnetic_order": "none"}, "notes_on_the_results": {"notes": ["Charges from +1 to −1 were calculated, in a supercell of 50 atoms whose images lie 11.3 Å apart. There, at one mean-value k-point, away from Γ, VASP relaxed 16 defect structures with PBEsol, and then, with r²SCAN+rVV10, the best at each charge that the defect held. A relaxation stops, often at its first step in the second functional, once it is predicted to gain under 4 meV more in the first or 8 meV in the second, and that gain is counted. One that runs out of steps may have up to 50 meV left. The size correction (after Kumagai and Oba) uses a static permittivity of 26 to over 200 by axis, from our DFT code's perturbation theory with r²SCAN. That functional gives this crystal a direct gap of only 0.31 eV, so the permittivity is a rough one, from a coarse k-mesh that avoids the points of high symmetry. Each of two sites of Te had its own search through the charges. The numbers here are for the site Te2, on which the defect costs least in r²SCAN+rVV10, to within 0.05 eV, at a charge of −1.", "Aligned by the mean electrostatic potential, HSE06's valence-band top lies 0.12 eV below r²SCAN+rVV10's, and its conduction-band bottom 0.04 eV above r²SCAN+rVV10's, whose gap is 0.28 eV with the supercell's settings. These values leave out spin–orbit coupling, which narrows the ground state's gap by 0.20 eV. Unless it is said below, a deep level stays put while those edges move, so its depth changes by that edge's shift.", "With r²SCAN+rVV10, VASP also relaxed the states that are stable or nearly so in a larger supercell, of 95 atoms whose images lie 14.9 Å apart, and corrected them likewise. That changed their energies by +0.04 eV at −1. The results include those changes, while the structures and any other state's energy are the first cell's. Counting from the valence-band top, the first cell alone gave (0/−1) shallow, under 0.01 eV from the valence-band top by a hydrogen-like model.", "The level (0/−1) is shallow: no deeper state of its hole was found by a search that began in PBEsol, and a hydrogen-like model with a calculated band mass of 0.14 free-electron masses binds it by under 0.01 eV.", "At a charge of −1, it has 3 Sb at 2.93 to 2.97 Å, where Te had 3 Sb at 3.00 Å.", "The levels on the other site are only for information, and are from r²SCAN+rVV10's energies in the first supercell, counted from HSE06's valence-band top. On Te1 it costs 0.19 eV more in mid-gap, and has (0/−1) shallow, under 0.01 eV from the valence-band top by a hydrogen-like model.", "With the Fermi level less than 0.21 eV below the conduction-band bottom its energy is below zero, so it would form until it had pushed the Fermi level back.", "The remaining notes are on the crystal's structure and ground state.", "Learned potentials relaxed some other structures of this formula and put them higher, and DFT didn't calculate them, so one may still be lower."]}, "run_times": {"this_property": ["Our DFT code, r²SCAN single point, 2 runs (5 atoms): 3 s (64 k-points) and 5 s (338 k-points) on 4 vCPUs (AMD EPYC 9R45).", "Our DFT code, r²SCAN single point with band energies (5 atoms, 169 k-points, bands at 88 k-points): 3 s on 16 vCPUs (Intel Xeon).", "Our DFT code, r²SCAN single point with band energies, 4 runs (5 atoms): from 3 s (121 k-points, bands at 4 k-points) to 5 s (169 k-points, bands at 23 k-points) on 4 vCPUs, summing to 16 s.", "Our DFT code, HSE06 single point with band energies (5 atoms, 100 k-points, bands at 8 k-points): 64 s on 16 vCPUs (AMD EPYC).", "Our DFT code, r²SCAN DFPT permittivity and Born charges with their ground state (5 atoms, 50 k-points): 73 s on 4 vCPUs (AMD EPYC).", "Our DFT code, r²SCAN DFPT Γ-point phonons with their ground state (5 atoms, 50 k-points): 2.5 min on 4 vCPUs (AMD EPYC).", "pydefect, finite-size charge corrections, 15 runs: 2 to 4 s each on 4 vCPUs, summing to 40 s.", "Its runs, timed or not, include those on the perfect crystal, and any on an element, but not those behind its hull of competing phases."]}}